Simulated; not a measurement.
{"formula": "SrCuZnGe2", "space_group": "I-4m2", "property": "plasma frequency and Fermi velocity", "method": {"name": "r²SCAN", "program": "The DFT code and BoltzTraP2 26.3.1", "known_error": "In our tests on 28 metals, its plasma frequencies missed the measured ones by 13% in the median and were mostly too high, most of all in the magnets Fe and FeSn, at 1.7 and 2.6 times the measured."}, "notes": ["BoltzTraP2 interpolated the bands from 187 irreducible k-points. The sums over the Fermi surface are at 300 K, without spin–orbit coupling. The plasma frequency is Drude's, unscreened. All electrons are taken to have one mean free path λ, which isn't calculated. Correlations that make electrons heavier are left out."], "structure": {"cell": {"a": 4.257, "c": 10.572}, "sites": [["Sr", "2a", 0, 0, 0], ["Cu", "2c", 0, 0.5, 0.25], ["Zn", "2d", 0, 0.5, 0.75], ["Ge", "4e", 0, 0, 0.3796]], "relaxed_in": "r²SCAN", "starting_structure": "a calculated one from the Alexandria database"}, "values": {"plasma_frequency_eV": 4.74, "rms_fermi_velocity_1e5_m_per_s": 8.68, "resistivity_times_mean_free_path_1e-16_ohm_m2": 19.5, "lowest_plasma_frequency_eV": 4.12, "highest_plasma_frequency_eV": 5.02, "resistivity_times_mean_free_path_along_best_axis_1e-16_ohm_m2": 17.8, "resistivity_times_mean_free_path_along_worst_axis_1e-16_ohm_m2": 23.9}, "ground_state": {"method": "r²SCAN", "program": "dft", "energy_above_hull_meV_per_atom": 0, "magnetic_order": "none"}, "notes_on_the_results": {"notes": ["The plasma frequency is 5.02 eV in the ab plane and 4.12 along c, with a root mean square of 4.74. On their own k-mesh, these sums have 0.22 states per eV and atom at the Fermi level.", "The resistivity times λ is 17.8 × 10⁻¹⁶ Ω m² in the ab plane and 23.9 along c, with a harmonic mean of 19.5."]}, "run_times": {"this_property": ["r²SCAN single point with band energies, 3 runs (5 atoms, 512 k-points): from 14 s (bands at 89 k-points) to 35 s (bands at 320 k-points) on 4 vCPUs (AMD EPYC), summing to 70 s.", "BoltzTraP2, band interpolation and Boltzmann transport, 2 runs (5 atoms, 3 bands): 5 s (89 irreducible k-points) and 5 s (187 irreducible k-points) on 4 vCPUs (AMD EPYC).", "Together these used 5.3 vCPU-minutes."]}}